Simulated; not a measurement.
{"formula": "W2MoTe4Se2", "space_group": "P3m1", "property": "orbital make-up of the electronic states", "method": {"name": "r²SCAN+rVV10, with Löwdin's projections of the states", "program": "our DFT code", "known_error": "In our tests on 61 crystals, our DFT code and VASP agreed within 0.05 eV on a centre and 1 point on a share nine times in ten, but another choice of orbitals often changes a share by 10 to 60% of itself, and typically moves a centre by 0.1 eV, or by 0.3 for an early metal's d and 0.7 for a metal's p."}, "notes": ["Our DFT code projects the states on free atoms' orbitals, made orthogonal by Löwdin's method, and our own script averages over energy, so counts and shares are approximate.", "A shell's centre is the mean energy of the middle 80% of its filled states, over all its element's atoms, and its marks are the means around their 10% and 90% points. Its count includes its share of the bonds, so a formally empty shell has one too.", "Energies are from the valence-band top, and states are counted down to −17 eV. A shell may have gaps between its marks, so its centre is a mean and needn't be a level. Weight in a distant band can pull a mark far out, and the centre too.", "The shares of the highest filled and the lowest empty state are means over any states that are degenerate with them. Those within 0.3 eV can differ, since a flatter band nearby can outweigh that state.", "The rest of the states lies in shells that aren't named, such as most elements' outer s, or in no orbital, as between the atoms. Most metals' empty p shells aren't projected on, so their neighbours' counts and shares take in part of that weight.", "These states are calculated without spin–orbit coupling, which would split Se 4p, Te 5p and W 5d, and could mix or swap the make-up of the band edges.", "The remaining notes are on the crystal's structure and ground state.", "With spin–orbit coupling a gap in r²SCAN+rVV10 is usually too narrow, so it needn't be nearer the real one than the gap without."], "caution": "The crystal's structure or ground state is in some doubt; see the notes after the results.", "structure": {"cell": {"a": 3.457, "c": 21.425}, "sites": [["W", "1a", 0, 0, 0], ["W", "1b", "1/3", "2/3", 0.3355], ["Mo", "1a", 0, 0, 0.6521], ["Te", "1a", 0, 0, 0.2499], ["Te", "1a", 0, 0, 0.421], ["Te", "1b", "1/3", "2/3", 0.0855], ["Te", "1b", "1/3", "2/3", 0.9145], ["Se", "1b", "1/3", "2/3", 0.5769], ["Se", "1b", "1/3", "2/3", 0.7272]], "relaxed_in": "r²SCAN+rVV10", "starting_structure": "a calculated one from the Alexandria database"}, "values": {"filled_shells": {"W 5d": {"electrons_per_atom": 5.2, "centre_eV": -2.48, "lower_mark_eV": -6.8, "upper_mark_eV": -0.6}, "Mo 4d": {"electrons_per_atom": 5.2, "centre_eV": -3.3, "lower_mark_eV": null, "upper_mark_eV": -1.3}, "Te 5s": {"electrons_per_atom": 1.8, "centre_eV": -11.43, "lower_mark_eV": -12.9, "upper_mark_eV": -6.3}, "Te 5p": {"electrons_per_atom": 4.1, "centre_eV": -3.32, "lower_mark_eV": -5.9, "upper_mark_eV": -1.0}, "Se 4p": {"electrons_per_atom": 4.2, "centre_eV": -3.85, "lower_mark_eV": -5.8, "upper_mark_eV": -1.9}}, "shares_within_0.3_eV_of_the_valence_band_top_percent": {"W 5d": 72, "Te 5p": 19, "Mo 4d": 2, "Se 4p": 1, "Te 5s": 1, "the rest": 6}, "shares_within_0.3_eV_of_the_conduction_band_bottom_percent": {"Mo 4d": 84, "Se 4p": 10, "the rest": 6}, "shares_of_the_highest_filled_state_percent": {"W 5d": 80, "Te 5p": 16, "the rest": 4}, "shares_of_the_lowest_empty_state_percent": {"Mo 4d": 84, "Se 4p": 9, "the rest": 7}}, "ground_state": {"method": "r²SCAN+rVV10", "program": "our DFT code", "energy_above_hull_meV_per_atom": 75, "magnetic_order": "none"}, "notes_on_the_results": {"notes": ["Part of Mo 4d lies far down, among the s bands, which pull its lower mark down to −7.5 eV, so that isn't given as a value.", "The remaining notes are on the crystal's structure and ground state.", "Another structure of this formula, one from the Materials Project in space group P3m1 too but with its atoms arranged differently, lies 23 meV per atom below the crystal.", "In r²SCAN+rVV10, a gap as narrow as this crystal's is often half the real one, or less.", "Spin–orbit coupling takes the ground state's density of states at the Fermi level from 0.00 to 0.02 per eV per atom."]}, "run_times": {"this_property": ["Our DFT code, r²SCAN+rVV10 single point with density of states (9 atoms, 300 k-points, 1,083-point k-mesh for the density of states): 31 s on 16 vCPUs (Intel Xeon)."]}}